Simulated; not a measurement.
{"formula": "Ca3GaO", "space_group": "Pm-3m", "property": "Bader charges", "method": {"name": "r²SCAN, with Bader's analysis of the density", "program": "our DFT code", "known_error": "In our tests on over 100 crystals, our DFT code's and VASP's mean charges of an element differed by 0.01 e in the median, and by about 0.3 e at most, in perchlorates, where our DFT code's match a calculation with all the electrons."}, "notes": ["A Bader charge is not an oxidation state: in a salt it's usually smaller, and in an alloy it also counts how the atoms share the space.", "Our own script averages the atoms' charges, and gives any maximum of the density on a bond between two like atoms of a non-metal or metalloid to those atoms.", "Electrons between the atoms, as in an electride, count as an atom's unless the density has a maximum there.", "The remaining notes are on the crystal's structure and ground state.", "r²SCAN can give a metal moments that are too large, or that the real one lacks, and can choose the wrong order."], "caution": "The crystal's structure or ground state is in some doubt; see the notes after the results.", "structure": {"cell": {"a": 4.772}, "sites": [["Ca", "3c", 0, 0.5, 0.5], ["Ga", "1a", 0, 0, 0], ["O", "1b", 0.5, 0.5, 0.5]], "relaxed_in": "r²SCAN", "starting_structure": "a calculated one, made by putting other elements into a structure from the Materials Project or the Crystallography Open Database and relaxing it with the learned potential PET-OMat"}, "values": {"mean_charges_e": {"Ca": 1.33, "Ga": -2.42, "O": -1.57}, "mean_basin_volumes_Å3": {"Ca": 14.8, "Ga": 48.2, "O": 15.9}}, "ground_state": {"method": "r²SCAN", "program": "our DFT code", "energy_above_hull_meV_per_atom": 14, "magnetic_order": "antiferromagnetic"}, "notes_on_the_results": {"notes": ["The remaining notes are on the crystal's structure and ground state.", "In its magnetic order, a distortion strains the crystal by up to 1.7%, which is averaged out in the structure that is given."]}, "run_times": {"this_property": ["Our DFT code, r²SCAN single point with Bader charges (20 atoms, 256 k-points, spin-polarised): 55 s on 16 vCPUs (AMD EPYC)."]}}